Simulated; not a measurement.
{"formula": "SrFe3(PO4)3", "space_group": "Imma", "property": "Bader charges", "method": {"name": "r²SCAN+U (U = 2.5 eV on Fe), with Bader's analysis of the density", "program": "our DFT code", "known_error": "In our tests on over 100 crystals, our DFT code's and VASP's mean charges of an element differed by 0.01 e in the median, and by about 0.3 e at most, in perchlorates, where our DFT code's match a calculation with all the electrons."}, "notes": ["Sites are numbered by element in the order of the structure's list, and are given only where an element's atoms differ by 0.05 e or more.", "A Bader charge is not an oxidation state: in a salt it's usually smaller, and in an alloy it also counts how the atoms share the space.", "Our own script averages the atoms' charges, and gives any maximum of the density on a bond between two like atoms of a non-metal or metalloid to those atoms.", "The remaining notes are on the crystal's structure and ground state.", "In our tests on oxides, the gap in r²SCAN with a U missed measured ones by 0.5 eV on average, and was about as often too wide as too narrow.", "r²SCAN+U can choose the wrong magnetic order, or give one to a crystal that really has none."], "structure": {"cell": {"a": 10.484, "b": 13.47, "c": 6.542}, "sites": [["Sr", "4e", 0, 0.25, 0.4002], ["Fe", "4a", 0, 0, 0], ["Fe", "8g", 0.25, 0.6321, 0.25], ["P", "4e", 0, 0.25, 0.9052], ["P", "8g", 0.25, 0.0733, 0.25], ["O", "8h", 0, 0.1574, 0.0417], ["O", "8i", 0.1164, 0.25, 0.76], ["O", "16j", 0.1386, 0.0012, 0.796], ["O", "16j", 0.2103, 0.1363, 0.4329]], "relaxed_in": "r²SCAN+U (U = 2.5 eV on Fe)", "starting_structure": "a measured one from the Crystallography Open Database"}, "values": {"mean_charges_e": {"Sr": 1.72, "Fe": 1.71, "P": 3.87, "O": -1.54}, "charges_of_unlike_sites_e": {"Fe1": 2.04, "Fe2": 1.54, "O1": -1.55, "O2": -1.56, "O3": -1.5, "O4": -1.56}, "mean_basin_volumes_Å3": {"Sr": 18.1, "Fe": 8.9, "P": 2.8, "O": 14.5}}, "ground_state": {"method": "r²SCAN+U", "program": "our DFT code", "energy_above_hull_meV_per_atom": 0, "magnetic_order": "antiferromagnetic"}, "run_times": {"this_property": ["Our DFT code, r²SCAN+U single point with Bader charges (76 atoms, 48 k-points, spin-polarised): 2.1 min on 16 vCPUs (AMD EPYC)."]}}